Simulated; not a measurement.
{"formula": "La2Ga2Sn", "space_group": "P4/mbm", "property": "Bader charges", "method": {"name": "r²SCAN, with Bader's analysis of the density", "program": "our DFT code", "known_error": "In our tests on over 100 crystals, our DFT code's and VASP's mean charges of an element differed by 0.01 e in the median, and by about 0.3 e at most, in perchlorates, where our DFT code's match a calculation with all the electrons."}, "notes": ["A Bader charge is not an oxidation state: in a salt it's usually smaller, and in an alloy it also counts how the atoms share the space.", "Our own script averages the atoms' charges, and gives any maximum of the density on a bond between two like atoms of a non-metal or metalloid to those atoms.", "Electrons between the atoms, as in an electride, count as an atom's unless the density has a maximum there.", "The values leave out spin–orbit coupling."], "structure": {"cell": {"a": 7.487, "c": 4.709}, "sites": [["La", "4g", 0.1742, 0.6742, 0], ["Ga", "4h", 0.379, 0.879, 0.5], ["Sn", "2b", 0, 0, 0.5]], "relaxed_in": "r²SCAN", "starting_structure": "a calculated one from the Alexandria database"}, "values": {"mean_charges_e": {"La": 1.3, "Ga": -0.92, "Sn": -0.76}, "mean_basin_volumes_Å3": {"La": 24.7, "Ga": 24.6, "Sn": 33.5}}, "ground_state": {"method": "r²SCAN", "program": "our DFT code", "energy_above_hull_meV_per_atom": 99, "magnetic_order": "none"}, "run_times": {"this_property": ["Our DFT code, r²SCAN single point with Bader charges (10 atoms, 350 k-points): 55 s on 4 vCPUs (Intel Xeon)."]}}